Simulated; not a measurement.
{"property": "XPS core-level shifts at a defect", "host": "zinc-blende InP", "formula": "InP", "space_group": "F-43m", "defect": "Cd on a site of In next to O on a site of P", "symbol": "Cd_In–O_P(0)", "charge": 0, "series": ["Core-level shifts of Cd in zinc-blende InP", "Core-level shifts of O in zinc-blende InP", "Core-level shifts of the host's atoms around a guest on a site of In next to O on a site of P in zinc-blende InP"], "method": "Every value is calculated by DFT, and not measured, in the plane-wave PAW program VASP 6.6.1. The cell has 216 sites, on a lattice from r²SCAN in our DFT code, with one mean-value k-point, a cutoff of 410 eV and the PAW files Cd, In, O and P_GW. The start is the lowest state of this charge in an earlier search of many sites, shapes and spins, in r²SCAN and HSE06. Its relaxation is in the meta-GGA r²SCAN, as a closed shell. That state's bonds, charges and core levels are used to choose at most three atoms, within 5.5 Å of the defect. On that structure, r²SCAN, the screened hybrid HSE06 and the GGA PBEsol give each one's binding energy as the difference of two total energies (ΔSCF), without and with a whole core hole. Its electron leaves the cell, the valence electrons relax, and the atoms and the other core electrons are held. The hole has no spin, and there is no spin–orbit coupling. Such an energy holds a constant of the PAW file, so only its shift is given, from a reference in the same supercell. Our own code aligns each cell with the perfect one by its far atoms' core levels, and takes out the potential of a charged defect's images, as Kumagai and Oba's point charges (Phys. Rev. B 89, 195205) in the crystal's calculated static permittivity. Bader charges are from critic2, with the smooth valence density summed in the whole density's basins, so they can differ from all-electron ones. The warm-ups start from neutral atoms' density, which in a charged cell draws a harmless warning from VASP's mixer (BRMIX).", "definitions": "A positive shift is to a higher binding energy. It's that between two peaks of one sample, with one Fermi level, in the limit of few defects. A defect that moves the Fermi level also moves all the peaks together, which isn't counted. A charged defect's own potential is counted, with no screening by free carriers or by a nearby defect of the other sign. The initial-state part is from the Kohn–Sham core level in the ground state, and the screening part is the rest, which is negative where the electrons screen the hole better than at the reference. The final state is the one that an SCF with a closed shell reached, and there are no satellites, widths or intensities. Few atoms lie beside a dilute defect, so a shift doesn't show that its peak could be seen. A small v is a vacancy.", "lab_check": "This method missed its lab check, whose mark was a mean miss of 25%. On 36 shifts of a host's atom with one or two known bonds changed, r²SCAN's mean miss was 0.63 eV, or 56% of the measured shifts' mean size (59% in HSE06 and 52% in PBEsol). Of the 34 that were measured at 0.3 eV or more, it gave 33 the right sign and 1 almost no shift, but it gave the smaller shift of Si–H in silicon the wrong sign. All are lines of O, C, Si, Ge or As, so no metal's line was checked, and none was measured at a lone defect in a bulk crystal. They are of the same bond at a surface, at an interface or in a film, where its strain, screening and charge differ. Our shift was too large in 13 of the 14 where our defect was charged (mostly O–H), and too small in 15 of the 22 where it was neutral. On 6 shifts between two forms of a guest, mostly in heavily doped or implanted samples, r²SCAN's mean miss was 2.55 eV (89%), with every sign right. Most of that miss is from two shifts in SiO₂ between forms of opposite charge, which it made about 2.5 times too large.", "known_error": "In our tests in r²SCAN, a cell about twice as large moved 35 shifts at 16 charged defects by a mean 0.02 eV (1.5% of their mean size) and at most 0.08, and 12 shifts at 6 neutral ones by a mean 0.04 eV (6%) and at most 0.15, at a deep defect in silicon. A cutoff of 600 eV with harder PAW files for the light elements moved 20 shifts by a mean 0.01 eV (0.7%). Like atoms' core levels in the perfect cells differ by up to 0.04 eV, and mostly by under 0.01, so a shift of under 0.1 eV means little. Searching 61 defects again, with three times the random moves, found a lower state at 7 of their 183 stable charges (4%).", "notes": ["In r²SCAN an atom of Cd_In–O_P(0) moved 0.46 Å from the start, which was HSE06's shape, so the two functionals may differ on its structure.", "With one k-point, atoms that should be alike beside a deep defect in silicon can differ in their places and shifts, and the most shifted of them is the one given. This host's narrow gap probably gives it the same error.", "In our tests on a few gas molecules, the frozen core of this PAW file for P made P 2p shifts about 8% larger than all-electron ΔSCF's in PySCF."], "lines": [{"line": "Cd 3d", "atom": "Cd1", "which": "the defect's own Cd", "neighbours_in_r²SCAN": "3 P at 2.54 Å and 1 O at 2.69 Å", "Bader_charge_in_r²SCAN_e": 0.68, "against": "the line of Cd_In(-1) in the same crystal", "shift_eV": {"r²SCAN": 0.74, "HSE06": 0.77, "PBEsol": 0.63}, "agreement_between_methods": "The three methods agree on the sign. They span 0.14 eV, or 20% of their mean size.", "parts_in_r²SCAN_eV": {"initial_state": 0.56, "screening": 0.18}, "alignment_and_images_included_in_r²SCAN_eV": 0.14, "reference_sites_in_r²SCAN": [{"neighbours": "4 P at 2.55 Å", "Bader_charge_e": 0.61}]}, {"line": "O 1s", "atom": "O2", "which": "the defect's own O", "neighbours_in_r²SCAN": "3 In at 2.24 Å and 1 Cd at 2.69 Å", "Bader_charge_in_r²SCAN_e": -1.13, "against": "the line of O_P(+1) in the same crystal", "shift_eV": {"r²SCAN": -0.48, "HSE06": -0.5, "PBEsol": -0.45}, "agreement_between_methods": "The three methods agree on the sign. They span 0.05 eV, or 10% of their mean size.", "parts_in_r²SCAN_eV": {"initial_state": -0.61, "screening": 0.13}, "alignment_and_images_included_in_r²SCAN_eV": -0.19, "reference_sites_in_r²SCAN": [{"neighbours": "4 In at 2.34 Å", "Bader_charge_e": -1.14}]}, {"line": "P 2p", "atom": "P8", "which": "the P whose bonds the defect changes most, or one of several such, which is on or near a site of its own, 2.5 Å from the nearest part of the defect", "neighbours_in_r²SCAN": "3 In at 2.53 to 2.56 Å and 1 Cd at 2.54 Å", "Bader_charge_in_r²SCAN_e": -0.82, "against": "the line of P in the perfect crystal", "shift_eV": {"r²SCAN": -0.22, "HSE06": -0.24, "PBEsol": -0.19}, "agreement_between_methods": "The three methods agree on the sign. They span 0.05 eV, or 23% of their mean size.", "parts_in_r²SCAN_eV": {"initial_state": -0.22, "screening": 0.0}, "alignment_and_images_included_in_r²SCAN_eV": -0.05, "reference_sites_in_r²SCAN": [{"neighbours": "4 In at 2.56 Å", "Bader_charge_e": -0.82}]}], "structure_in_r²SCAN": {"shape": "One Cd lies on a 4-fold site of In, with 3 P at 2.54 Å and 1 O at 2.69 Å. One O lies on a 4-fold site of P, with 3 In at 2.24 Å and 1 Cd at 2.69 Å. Those two atoms are 2.69 Å apart.", "largest_force_eV_per_Å": 0.03, "triplet_above_the_closed_shell_at_this_structure_and_k_point_eV": 1.38, "nearest_and_most_shifted_atoms": {"columns": "atom, x, y and z (Å from the defect's middle), Bader charge (e), and initial-state shift (eV; Cd 3d, In 3d, O 1s and P 2p) from its own site in the perfect crystal, or for one of the defect's own atoms from its reference. The initial-state shifts of In are rough here, with the d shell frozen, which has moved them by up to 0.6 eV, or more than their size", "rows": ["Cd1 0.774 0.776 -0.776 +0.68 +0.56", "O2 -0.774 -0.776 0.776 -1.13 -0.61", "In3 0.652 -1.999 1.999 +0.99 +0.57", "In4 -1.999 0.652 1.997 +0.99 +0.57", "In5 -1.998 -1.997 -0.654 +0.99 +0.57", "P6 2.260 -0.645 -2.261 -0.82 -0.22", "P7 2.260 2.261 0.646 -0.82 -0.22", "P8 -0.647 2.262 -2.262 -0.82 -0.22", "P9 -3.554 -3.553 0.676 -0.83 +0.06", "P10 -0.676 -3.554 3.555 -0.83 +0.06", "P11 -3.554 -0.675 3.555 -0.83 +0.06", "P12 2.227 -0.638 3.516 -0.83 +0.07", "P13 -0.638 2.227 3.515 -0.83 +0.07", "P14 2.228 -3.516 0.640 -0.83 +0.07", "P15 -0.638 -3.516 -2.227 -0.83 +0.07", "P16 -3.515 -0.637 -2.229 -0.83 +0.07", "In17 -2.108 0.858 -3.774 +0.82 -0.13", "In18 -2.107 3.774 -0.857 +0.82 -0.13"]}, "references": {"Cd_In(-1)": "One Cd lies on a 4-fold site of In, with 4 P at 2.55 Å.", "O_P(+1)": "One O lies on a 4-fold site of P, with 4 In at 2.34 Å."}, "primitive_cell_Å": ["2.9534 -2.9534 0.0000", "-2.9534 0.0000 -2.9533", "2.9534 2.9534 0.0000"], "supercell_matrix": [[-3, -6, -3], [-3, 0, 3], [-3, 0, -3]], "nearest_image_Å": 17.7}, "run_times": ["r²SCAN relaxation in VASP, with core levels and a triplet's single point, 3 runs (216 atoms): 1,846 to 24,959 s each on 16 vCPUs (AMD EPYC).", "r²SCAN relaxation of the perfect cell in VASP, with core levels (216 atoms): 463 s on 16 vCPUs (Intel Xeon).", "r²SCAN single point in VASP, and its Bader charges in critic2, 4 runs (216 atoms): 436 to 1,127 s each on 16 vCPUs (AMD EPYC, Intel Xeon).", "r²SCAN single points without a core hole and with each, in VASP, from a semilocal warm-up, 4 runs (216 atoms): 835 to 2,909 s each on 16 vCPUs (AMD EPYC, Intel Xeon).", "HSE06 single point without a core hole, in VASP, from a semilocal warm-up, 4 runs (216 atoms): 1,694 to 3,259 s each on 16 vCPUs (AMD EPYC, Intel Xeon).", "HSE06 single point with a core hole, in VASP, from a semilocal warm-up, 6 runs (216 atoms): 2,271 to 3,573 s each on 16 vCPUs (AMD EPYC, Intel Xeon).", "PBEsol single points without a core hole and with each, in VASP, from a semilocal warm-up, 4 runs (216 atoms): 417 to 1,380 s each on 16 vCPUs (AMD EPYC).", "PBEsol single point without a core hole, in VASP, from a semilocal warm-up (216 atoms): 196 s on 16 vCPUs (Intel Xeon)."]}